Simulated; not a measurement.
{"formula": "HgPdSe2", "space_group": "C2/m", "property": "Bader charges", "method": {"name": "r²SCAN+rVV10, with Bader's analysis of the density", "program": "our DFT code", "known_error": "In our tests on over 100 crystals, our DFT code's and VASP's mean charges of an element differed by 0.01 e in the median, and by about 0.3 e at most, in perchlorates, where our DFT code's match a calculation with all the electrons."}, "notes": ["A Bader charge is not an oxidation state: in a salt it's usually smaller, and in an alloy it also counts how the atoms share the space.", "Our own script averages the atoms' charges, and gives any maximum of the density on a bond between two like atoms of a non-metal or metalloid to those atoms.", "The values leave out spin–orbit coupling.", "The remaining notes are on the crystal's structure and ground state.", "Without spin–orbit coupling, a narrow gap in r²SCAN+rVV10 of a compound of Sb, Te, Hg or Tl can be too wide as well as too narrow."], "values": {"mean_charges_e": {"Hg": 0.36, "Pd": 0.2, "Se": -0.28}, "mean_basin_volumes_Å3": {"Hg": 24.9, "Pd": 19.1, "Se": 24.4}}, "structure": {"cell": {"a": 8.238, "b": 3.652, "c": 6.391, "beta": 105.21}, "sites": [["Hg", "2a", 0, 0, 0], ["Pd", "2d", 0, 0.5, 0.5], ["Se", "4i", 0.1625, 0, 0.7177]], "relaxed_in": "r²SCAN+rVV10", "starting_structure": "a calculated one from the Alexandria database"}, "ground_state": {"method": "r²SCAN+rVV10", "program": "our DFT code", "energy_above_hull_meV_per_atom": 35, "magnetic_order": "none"}, "run_times": {"this_property": ["Our DFT code, r²SCAN+rVV10 single point with Bader charges (4 atoms, 400 k-points): 19 s on 4 vCPUs (Intel Xeon)."]}}